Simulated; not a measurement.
{"formula": "Ca4CdO5", "space_group": "I4/m", "property": "effective masses", "method": {"name": "r²SCAN without spin–orbit coupling or phonons, as the bare bands' conductivity masses, averaged over each edge's carriers at 300 K", "program": "The DFT code and BoltzTraP2 26.3.1", "known_error": "In our tests against HSE06 with spin–orbit coupling, r²SCAN's mean masses were 8% off for the electrons of 12 semiconductors and 13% off for the holes of nine, which were mostly too light."}, "notes": ["A carrier's mass is the harmonic mean over directions.", "The distance to the next band is the least at one k-point, among the states within 0.1 eV of the edge.", "Coordinates of k are in the reciprocal axes of the conventional cell.", "The remaining notes are on the crystal's structure and ground state.", "The gap in r²SCAN is typically 20 to 30% too narrow, by our tests."], "structure": {"cell": {"a": 7.542, "c": 4.779}, "sites": [["Ca", "8h", 0.2014, 0.3985, 0], ["Cd", "2a", 0, 0, 0], ["O", "2b", 0, 0, 0.5], ["O", "8h", 0.1008, 0.6977, 0]], "relaxed_in": "r²SCAN", "starting_structure": "a calculated one from the Open Quantum Materials Database"}, "values": {"electron_mass_mₑ": 0.43, "electron_masses_by_direction_mₑ": {"in the ab plane": 0.43, "along c": 0.45}, "electron_density_of_states_mass_mₑ": 0.42, "effective_density_of_conduction_states_at_300_K_per_cm3": 6.9e+18, "conduction_bottom_at": "Γ", "distance_to_the_next_conduction_band_eV": 2.38, "hole_mass_mₑ": 2.0, "hole_masses_by_direction_mₑ": {"in the ab plane": 18, "along c": 0.72}, "hole_density_of_states_mass_mₑ": 8.8, "effective_density_of_valence_states_at_300_K_per_cm3": 6.6e+20, "valence_top_at": "zone-boundary point k = (0.5, 0, 0.5)", "distance_to_the_next_valence_band_eV": 0.23}, "ground_state": {"method": "r²SCAN", "program": "dft", "energy_above_hull_meV_per_atom": 0, "magnetic_order": "none"}, "run_times": {"this_property": ["r²SCAN single point with band energies, 2 runs (10 atoms, 81 k-points): 7 s (bands at 60 k-points) and 7 s (bands at 24 k-points) on 4 vCPUs (AMD EPYC).", "r²SCAN single point with band energies, 4 runs (10 atoms, 81 k-points): from 5 s (bands at 260 k-points) to 10 s (bands at 295 k-points) on 16 vCPUs, summing to 29 s.", "BoltzTraP2, band interpolation and Boltzmann transport (10 atoms, 5 bands, 599 irreducible k-points): 29 s on 4 vCPUs (Intel Xeon).", "Together these used 11 vCPU-minutes."]}}